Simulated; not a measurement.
{"formula": "K2ZnCr2O8·2H2O", "space_group": "C2/c", "property": "electric field gradients and quadrupole couplings", "method": {"name": "r²SCAN", "program": "dft", "known_error": "In our tests on 74 crystals, 83 quadrupole couplings of various elements lay typically 10% from the measured ones, and within 25% four times in five, though small ones can be far off."}, "notes": ["The gradients are for atoms at rest. Vzz is the tensor's principal value of largest size. A coupling is the size of eQVzz/h, for the isotope's tabulated quadrupole moment Q (Stone, IAEA, INDC(NDS)-0833, 2021). A site's number counts its element's sites in the structure's order.", "Our tests had no ²H. Where water or a CH₃, NH₃ or NH₄ group turns, a measured coupling is an average, and can be far smaller.", "The remaining notes are on the crystal's structure and ground state.", "In a chromate or an alkali metal's vanadate, the gap in r²SCAN can be too wide, as four were by 15 to 23% in our tests."], "caution": "Some of these results are doubtful; see the notes after them.", "values": {"sites": {"K": {"Vzz_1e21_V_per_m2": -1.68, "asymmetry": 0.82, "isotope": "39K", "quadrupole_coupling_size_MHz": 2.45, "highest_NQR_line_MHz": 1.35}, "Zn": {"Vzz_1e21_V_per_m2": -0.94, "asymmetry": 0.59, "Vzz_axis": "at 69° to its shortest bond (to O)", "isotope": "67Zn", "quadrupole_coupling_size_MHz": 2.78, "highest_NQR_line_MHz": 0.788}, "Cr": {"Vzz_1e21_V_per_m2": 0.75, "asymmetry": 0.84, "isotope": "53Cr", "quadrupole_coupling_size_MHz": 2.71, "highest_NQR_line_MHz": 1.51}, "O1": {"Vzz_1e21_V_per_m2": 4.34, "asymmetry": 0.42, "isotope": "17O", "quadrupole_coupling_size_MHz": 2.69, "highest_NQR_line_MHz": 0.781}, "O2": {"Vzz_1e21_V_per_m2": 4.93, "asymmetry": 0.26, "isotope": "17O", "quadrupole_coupling_size_MHz": 3.05, "highest_NQR_line_MHz": 0.904}, "O3": {"Vzz_1e21_V_per_m2": -12.2, "asymmetry": 0.82, "isotope": "17O", "quadrupole_coupling_size_MHz": 7.57, "highest_NQR_line_MHz": 2.06}, "O4": {"Vzz_1e21_V_per_m2": 2.91, "asymmetry": 0.85, "isotope": "17O", "quadrupole_coupling_size_MHz": 1.8, "highest_NQR_line_MHz": 0.488}, "O5": {"Vzz_1e21_V_per_m2": 3.63, "asymmetry": 0.21, "isotope": "17O", "quadrupole_coupling_size_MHz": 2.24, "highest_NQR_line_MHz": 0.668}, "H1": {"Vzz_1e21_V_per_m2": 3.53, "asymmetry": 0.1, "isotope": "2H", "quadrupole_coupling_size_MHz": 0.244, "highest_NQR_line_MHz": 0.189}, "H2": {"Vzz_1e21_V_per_m2": 3.41, "asymmetry": 0.1, "isotope": "2H", "quadrupole_coupling_size_MHz": 0.236, "highest_NQR_line_MHz": 0.183}}}, "structure": {"cell": {"a": 14.933, "b": 5.625, "c": 12.317, "beta": 116.87}, "sites": [["K", "8f", 0.1338, 0.1709, 0.0497], ["Zn", "4e", 0, 0.1486, 0.25], ["Cr", "8f", 0.1117, 0.3484, 0.7118], ["O", "8f", 0.0373, 0.4187, 0.1589], ["O", "8f", 0.0457, 0.0982, 0.6626], ["O", "8f", 0.1465, 0.1709, 0.3946], ["O", "8f", 0.1646, 0.3552, 0.86], ["O", "8f", 0.1973, 0.3623, 0.6645], ["H", "8f", 0.1545, 0.3432, 0.4065], ["H", "8f", 0.1979, 0.1312, 0.3685]], "relaxed_in": "r²SCAN", "starting_structure": "a calculated one from the Materials Project"}, "ground_state": {"method": "r²SCAN", "program": "dft", "energy_above_hull_meV_per_atom": 0, "magnetic_order": "none"}, "notes_on_the_results": {"notes": ["Where the asymmetry is near 1, Vzz's sign and axis say little."]}, "run_times": {"this_property": ["r²SCAN single point with electric field gradients (38 atoms, 108 k-points): 18 s on 16 vCPUs (AMD EPYC)."]}}